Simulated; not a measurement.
{"film": "amorphous In–Ga–Zn oxide (In:Ga:Zn = 1:3:2)", "defect": "one added O", "series": "Added O atoms in amorphous In–Ga–Zn oxide (In:Ga:Zn = 1:3:2), from site to site", "method": "Plane-wave PAW DFT in our DFT code, at the one k-point (¼, ¼, ¼) and at the film's own fixed lattice. r²SCAN found the structures, with the middle of a smooth cutoff at 330 eV in the searches and then at 540 eV. HSE06, DD-PBE0 and HISS are single points at those structures, at 510 eV. DD-PBE0 has 1/ε∞ = 0.294 of exact exchange, by the film's calculated ε∞, and HISS is a double range-separated hybrid. An even number of electrons was relaxed without spin, and then tested for a lower magnetic state in r²SCAN, but in the hybrids only at a peroxide's saddles with a narrow gap. \"HSE06, relaxed\" is no single point, but has each structure converged again in HSE06. At each charge DFT relaxed starting structures about the site. Where a first round of those gave a form of the wanted sort, with an even number of electrons, a learned potential proposed more. The lowest form of that sort was taken, which needn't be the lowest in the cell. Where hops were searched, it then settled, step by step, into any lower minimum that it reaches with its charge kept, either over less than 0.2 eV or, if that minimum is no hop away, by a way no higher than its lowest hop. The film wasn't annealed about it. At −2 the added O is an oxide ion like the rest, and is taken to be the one that is left over when all O are matched to the perfect film's sites by the least movement. At 0 two O are bonded, as a peroxide. The first starts lay within about 3.5 Å of the chosen O, and were followed wherever they relaxed to. The charge −1, which has one hole within 4.2 Å of the added O, was searched from their forms. A single hole counts as trapped if two atoms have at least 0.45 of its spin in r²SCAN, by Hirshfeld's moments. r²SCAN tends to spread a hole, and to distort the film too little about it. It may find none where a hybrid would, and the hybrids' single points may bind one too weakly. That, or a missed form, would make the correlation energy U too low. So a hole was also relaxed in HSE06 directly, with the metals pushed back from one O near the defect, and the spin set there. It began from r²SCAN's lowest minimum, or from the form with no hole, and r²SCAN's starts may include its result. In \"HSE06, relaxed\", levels and comparisons between sites take the lower of the two forms, unless that hole went over 4.2 Å away. Where it's over 0.1 eV the lower, those comparisons leave out the other methods' values that involve this charge, as a film's means always do. They leave out those values in every method where HSE06's hole didn't stay at the defect, and r²SCAN's lies over 0.2 eV above one that spread or went elsewhere. A formation energy has the Fermi level at the same method's conduction edge, counts O from ½O₂ at rest, and has Kumagai and Oba's correction for a charge's images. A level (q/q′) is the Fermi level at which those charges' lowest forms tie. Unless they say otherwise, levels are counted from the same method's conduction edge in the perfect cell, with its atoms at rest, so a positive one is in the band. The valence edge is that cell's highest filled level, and a level under it means that the holes would rather be in the band. Two charges' forms may lie at different places, and what is calculated from both then includes the energy of that move. The edges are from a 2×2×2 mesh through Γ. Electrons that spread over more than a quarter of the atoms are the band's, and give no value. Atoms' charges and spins, lengths and harmonic wavenumbers are r²SCAN's, the last with all but the defect's own atoms held. A free energy adds the ideal gases, those atoms' modes and an O₂'s spin states, less the chosen O's three modes for each O of the film that those atoms include or replace, and no other change in the film's vibrations or edges. To see whether the glass itself had relaxed, each of r²SCAN's forms was undone and relaxed, which can miss a gain. A form one hop away wasn't, and may include one. It's the end of a hop that was recorded, and others may end lower. In, Ga and Zn count as bonded to O, F or N within 2.65, 2.35 and 2.5 Å, and to Cl within 0.35 more. Two anions are bonded within 2.1 Å, or 2.3 with Cl. A metal's count of O leaves out an added O₂. Its bond to O is broken or made if it passes that length by 0.15 Å on both sides. Coordinates are in Å from the middle of the defect's anions, or from the O that has most of a lone hole, as are a form's distances to the chosen site and to other forms. The film's change leaves out any atom that is added or taken out, with its bonds.", "film's_making": "The film is modelled by 8 cubic, periodic and stoichiometric cells of 168 atoms, with no surface and no hydrogen of their own. A learned potential cooled each from a melt, at 10 K/ps from 1,900 to 700 K, at no pressure. r²SCAN relaxed the cells to zero pressure, though a cube keeps a shear stress of about 1 GPa, and aged them: it put a vacancy (neutral, and +2) or a proton at each O, or a hydride beside each metal atom, relaxed, undid that and relaxed again, and kept any form that was over 0.04 eV lower with no O–O or metal–metal bond. A wider search can still find lower ones. A sputtered or ALD film isn't made so, and its structure may differ.", "known_errors": "At 30 sites of ten such defects in three compositions, r²SCAN's search was repeated with up to twice the starts and other random shakes. Of their 55 forms, 51 kept their energy within 0.05 eV. The other four differed by 0.3 to 0.5 eV (20 to 35% of r²SCAN's mean gap), two each way, so a search can miss a lower form. In cells four times as large, relaxed again in r²SCAN at the lower cutoff and with no new search, 55 formation energies moved by 0.13 eV, and 39 levels by 0.12 (root mean squares; both about 9% of that gap). Those of charged added O, of two holes and of two trapped electrons moved by up to 0.5. At the same structures, 16 r²SCAN levels differed in VASP by 0.04 eV, and 47 formation energies by 0.08 (root mean squares; 3 and 6% of that gap). From each method's conduction edge, 27 two-electron levels of added O, and of N, F or Cl in an O's place, lay on average 0.60 eV higher in r²SCAN than in the RPA with G₀W₀'s edge, and 0.42 higher in HSE06 (20 and 14% of G₀W₀'s gap). DD-PBE0's and HISS's differed from the RPA's by 2 and 4% of it (root mean squares).", "lab_check": "No energy or level of this defect in an amorphous film was compared with a measurement, so those and their trends with composition are unchecked. We found no sound measured energy of a peroxide of In, Ga or Zn. In crystals, the enthalpies of making Li₂O₂, SrO₂ and BaO₂ from their metals' oxides and O₂ were compared with measured ones, at 298 K and with r²SCAN's harmonic modes. HSE06's were too high by 0.29 eV for each added O (a root mean square; 49% of their size), which misses our bar of 0.2 eV, DD-PBE0's by 49%, HISS's by 41% and r²SCAN's by 27%. HSE06's changes between metals were off by 17% of the measured changes, within our bar of 50%. HSE06's gap of amorphous InGaZnO₄ is 21% under measured ones, and DD-PBE0's and HISS's are 8 to 9% over.", "cell": {"atoms": "In12 Ga36 Zn24 O96", "side_Å": 12.82, "film's_density_g/cm³": 5.48}, "site": "cell 1, site 116, an O that was chosen at random, apart from its cell's others", "cell's_gap_eV": {"r²SCAN": 1.62, "HSE06": 2.77, "DD-PBE0": 3.9, "HISS": 3.68, "HSE06, relaxed": 2.83}, "calculated_static_permittivity_in_the_correction": 11.3, "charges": [{"charge": "0", "starting_structures": "42", "it_is": "a peroxide ion", "bonds": ["O–O at 1.488 Å"], "its_anions": [{"atom": "O", "its_metals_(and_how_many_O_each_has)": "Ga at 1.87 Å (4 O), Zn at 2.07 Å (4 O)", "Bader_charge_e": -0.74}, {"atom": "O", "its_metals_(and_how_many_O_each_has)": "In at 2.19 Å (5 O), In at 2.25 Å (7 O)", "Bader_charge_e": -0.66}], "from_the_chosen_site_Å": 2.61, "film's_change": {"furthest_move": "O by 0.61 Å", "move_over_0.5_Å": "2 O", "bonds_broken": "2 In–O"}, "atoms_within_3.5_Å_xyz": "O -0.11 -0.71 0.19; O 0.11 0.71 -0.19; Ga 1.61 -1.09 0.79; Zn -1.88 -1.38 -0.65; In 1.53 0.54 -1.85; In 0.38 2.23 1.45; O 1.71 0.22 2.08; O -0.03 -0.49 -2.84; O 2.89 -0.17 -0.25; O 0.33 3.07 -0.56; O -2.59 -0.06 -1.82; O -0.90 -3.00 -0.84; O -1.73 2.81 1.12", "its_own_atoms'_wavenumbers_cm⁻¹": [826, 595, 453, 330, 292, 186], "formation_energy_eV": {"r²SCAN": 0.9, "HSE06": 1.03, "DD-PBE0": 1.0, "HISS": 0.89, "HSE06, relaxed": 1.02}, "to_add_for_a_free_energy_eV": {"against": "0.2 bar of O₂"}}, {"charge": "−1", "starting_structures": "9, of which 6 spread the hole over many atoms", "its_anions": [{"atom": "O", "its_metals_(and_how_many_O_each_has)": "Zn at 1.93 Å (4 O), Zn at 2.12 Å (5 O), In at 2.18 Å (5 O), Ga at 2.27 Å (5 O)", "Bader_charge_e": -1.13, "spin": 0.3}], "atoms_with_at_least_0.1_of_the_hole's_spin": [{"atom": "O", "its_metals_(and_how_many_O_each_has)": "Zn at 1.94 Å (4 O), In at 2.14 Å (5 O), In at 2.23 Å (5 O)", "Bader_charge_e": -1.04, "spin": 0.43, "is_the_defect's_own_atom": false}, {"atom": "O", "its_metals_(and_how_many_O_each_has)": "Zn at 1.93 Å (4 O), Zn at 2.12 Å (5 O), In at 2.18 Å (5 O), Ga at 2.27 Å (5 O)", "Bader_charge_e": -1.13, "spin": 0.3, "from_the_first_Å": 2.49, "is_the_defect's_own_atom": true}], "from_the_chosen_site_Å": 3.01, "film's_change": {"furthest_move": "O by 0.80 Å", "move_over_0.5_Å": "3 O and 2 Zn", "bonds_broken": "3 Zn–O", "bonds_made": "1 Ga–O and 1 Zn–O"}, "atoms_within_3.5_Å_xyz": "O 0.00 0.00 0.00; Zn -1.04 -0.09 1.63; Zn 1.69 -0.72 1.07; In -0.55 -1.82 -1.06; Ga 1.65 1.00 -1.20; O -1.33 -1.88 0.94; O 2.47 -0.58 -0.79; O 0.73 0.54 2.53; O 0.36 1.92 -2.11; O 1.86 2.28 0.16; O -0.54 -0.79 -2.82; Zn -1.33 0.94 -2.58; Ga 1.13 2.20 1.87; O -3.07 0.28 -1.28; O 1.65 -2.54 1.65", "formation_energy_eV": {"r²SCAN": -0.14, "HSE06": 0.27, "DD-PBE0": -0.14, "HISS": 0.08, "HSE06, relaxed": 0.18}, "of_which_the_images'_correction_in_r²SCAN_eV": 0.13, "the_hole_as_it_relaxed_in_HSE06_directly,_with_that_method's_lengths_and_spins": {"its_anions": [{"atom": "O", "its_metals_(and_how_many_O_each_has)": "Zn at 1.95 Å (4 O), Zn at 2.10 Å (5 O), In at 2.15 Å (5 O)", "spin": 0.38}], "atoms_with_at_least_0.1_of_the_hole's_spin": [{"atom": "O", "its_metals_(and_how_many_O_each_has)": "Zn at 1.95 Å (4 O), In at 2.14 Å (5 O), In at 2.24 Å (5 O)", "spin": 0.53, "is_the_defect's_own_atom": false}, {"atom": "O", "its_metals_(and_how_many_O_each_has)": "Zn at 1.95 Å (4 O), Zn at 2.10 Å (5 O), In at 2.15 Å (5 O)", "spin": 0.38, "from_the_first_Å": 2.36, "is_the_defect's_own_atom": true}], "from_the_chosen_site_Å": 3.07, "from_the_other_charges'_forms_Å": {"0": 2.9, "−2": 0.2}, "film's_change": {"furthest_move": "O by 0.75 Å", "move_over_0.5_Å": "3 O and 1 Zn", "bonds_broken": "3 Zn–O", "bonds_made": "1 Ga–O and 1 Zn–O"}, "formation_energy_eV": {"HSE06, relaxed": 0.18}}}, {"charge": "−2", "starting_structures": "48", "it_is": "an oxide ion", "its_anions": [{"atom": "O", "its_metals_(and_how_many_O_each_has)": "Ga at 1.96 Å (5 O), Zn at 2.03 Å (4 O), Zn at 2.08 Å (5 O), In at 2.17 Å (5 O)", "Bader_charge_e": -1.32}], "from_the_chosen_site_Å": 2.89, "film's_change": {"furthest_move": "O by 0.91 Å", "move_over_0.5_Å": "3 O and 2 Zn", "bonds_broken": "3 Zn–O", "bonds_made": "1 Ga–O and 1 Zn–O"}, "atoms_within_3.5_Å_xyz": "O 0.00 0.00 0.00; Ga 1.37 0.88 -1.08; Zn -1.13 -0.26 1.66; Zn 1.58 -0.82 1.08; In -0.70 -1.82 -0.96; O 2.40 -0.63 -0.77; O 0.61 0.47 2.58; O -1.53 -2.02 0.97; O 1.77 2.23 0.18; O 0.26 1.94 -2.08; O -0.63 -0.83 -2.76; Ga 1.01 2.11 1.87; Zn -1.40 0.91 -2.59; O -3.21 0.22 -1.25; O 1.52 -2.62 1.70", "its_own_atoms'_wavenumbers_cm⁻¹": [546, 432, 348], "formation_energy_eV": {"r²SCAN": -1.42, "HSE06": -1.52, "DD-PBE0": -2.45, "HISS": -2.24, "HSE06, relaxed": -1.61}, "of_which_the_images'_correction_in_r²SCAN_eV": 0.49, "to_add_for_a_free_energy_eV": {"against": "0.2 bar of O₂", "100 °C": 0.39}}], "between_the_charges'_forms_in_r²SCAN_Å": {"0 and −1": 2.9, "0 and −2": 2.8, "−1 and −2": 0.1}, "levels_from_the_conduction_edge_eV": {"(0/−2)": {"r²SCAN": -1.16, "HSE06": -1.27, "DD-PBE0": -1.72, "HISS": -1.56, "HSE06, relaxed": -1.32}, "(0/−1)": {"r²SCAN": -1.03, "HSE06": -0.76, "DD-PBE0": -1.13, "HISS": -0.81, "HSE06, relaxed": -0.84}, "(−1/−2)": {"r²SCAN": -1.29, "HSE06": -1.79, "DD-PBE0": -2.31, "HISS": -2.31, "HSE06, relaxed": -1.79}}, "those_levels_over_the_valence_edge_eV": {"(0/−2)": {"r²SCAN": 0.46, "HSE06": 1.5, "DD-PBE0": 2.18, "HISS": 2.12, "HSE06, relaxed": 1.52}, "(0/−1)": {"r²SCAN": 0.59, "HSE06": 2.01, "DD-PBE0": 2.77, "HISS": 2.87, "HSE06, relaxed": 1.99}, "(−1/−2)": {"r²SCAN": 0.33, "HSE06": 0.98, "DD-PBE0": 1.59, "HISS": 1.37, "HSE06, relaxed": 1.04}}, "correlation_energy_U,_the_second_electron's_level_less_the_first's_eV": {"r²SCAN": -0.25, "HSE06": -1.03, "DD-PBE0": -1.18, "HISS": -1.5, "HSE06, relaxed": -0.95}, "stablest_of_these_charges_at_the_conduction_edge,_before_any_hop": {"r²SCAN": "−2", "HSE06": "−2", "DD-PBE0": "−2", "HISS": "−2", "HSE06, relaxed": "−2"}, "those_methods_agree_on_it": true, "note_on_the_runs": "A run of rough relaxations has up to four, with the time of all and the steps of the longest.", "run_times": ["rough r²SCAN relaxations of a search, in our DFT code, 37 runs (168 to 169 atoms): 174 to 1,997 s each on 4 vCPUs (AMD EPYC, Intel Xeon).", "relaxations with a learned potential, and not DFT, 2 runs (169 atoms): 7 to 8 s each on one shared H100.", "r²SCAN relaxation and single point, in our DFT code, 3 runs (169 atoms): 234 to 703 s each on 8 vCPUs (Intel Xeon).", "single points in HSE06, DD-PBE0, HISS, with the search for lower states, in our DFT code, 3 runs (169 atoms): 39 to 167 s each on one H100.", "HSE06 relaxation and single point, in our DFT code, 4 runs (169 atoms): 34 to 71 s each on one H100.", "r²SCAN force constants by finite differences, in our DFT code, 2 runs (169 atoms): 175 to 361 s each on 8 vCPUs (AMD EPYC).", "the molecule O₂ in each method, in our DFT code (2 atoms): 68 s on one H200.", "r²SCAN force constants by finite differences, in our DFT code (168 atoms): 12 s on one H200.", "rough r²SCAN relaxations of a search, in our DFT code (168 atoms): 8 s on one H200.", "r²SCAN relaxation and single point, in our DFT code (168 atoms): 15 s on one H200.", "single points in HSE06, DD-PBE0, HISS, with the search for lower states, in our DFT code (168 atoms): 44 s on one H200.", "HSE06 relaxation and single point, in our DFT code (168 atoms): 25 s on one H200.", "single points in r²SCAN, HSE06, DD-PBE0, HISS, with the search for lower states, in our DFT code (168 atoms): 123 s on one H200.", "single points in HSE06, with the search for lower states, in our DFT code (168 atoms): 35 s on one H200."]}